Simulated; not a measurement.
{"film": "RuSi", "face": "CsCl-type RuSi(110)", "precursor": "Ru(CO)5", "co_reactants": ["SiH3Cl"], "about": "A calculated cycle of thermal atomic layer deposition (ALD), in growth on one face of the film itself, so it says nothing of nucleation on another material. Its values are calculated, and use a measurement only where they say so. The precursor and the process may never have been tried, and volatility wasn't calculated. * marks an adsorbed species, (g) a gas and (s) a solid. Formulas show which atoms are joined, and no multiple bonds.", "caveat": "In rev-vdW-DF2's tests of this slab with Cl, CO and an adatom, a finer k-mesh than the energies' moved an energy of adsorption by up to 0.03 eV (1.5%), a wider cell (where the site was the same) by 0.02 eV (1.1%), and more held layers by 0.04 eV (2.2%), where the percentages are of those energies' mean size. The film is taken to be this form of the crystal, though it may grow in another, or be amorphous.", "series": ["Thermal ALD on CsCl-type RuSi(110) with SiH3Cl, in which the metal's precursor changes", "Thermal ALD on CsCl-type RuSi(110) from Ru(CO)5, in which the co-reactant changes", "Thermal ALD from Ru(CO)5 and SiH3Cl, in which the film or its face changes"], "conditions": "Ru(CO)5 at 10 Pa for 2 s, then SiH3Cl at 100 Pa for 10 s, each followed by 5 s in vacuum.", "method": {"slab": "The slab was cut from the crystal at rev-vdW-DF2's lattice (a = 2.931 Å), and is 6.3 Å thick, with its lowest 50% of atoms held and Ru and Si outermost. In rev-vdW-DF2 it had the lowest surface energy of 8 endings of 5 low-index faces that aren't polar, each in its smallest cell, at chemical potentials midway between those of the film's equilibria with its two neighbouring solids.", "dft": "Plane-wave PAW DFT in our DFT code. Each adsorbed fragment and each step was calculated alone on a slab about 11 to 14 Å wide. Learned potentials proposed poses and paths, and rev-vdW-DF2 gave the structures and the adsorbates' harmonic vibrations. r²SCAN+rVV10, optB88-vdW and RPBE are single points on those. optB88-vdW is close kin to rev-vdW-DF2, so their agreement shows little. RPBE has no dispersion, and can leave a molecule unbound on those structures, which acts as a false barrier to its landing, so its kinetics means little for bulky precursors.", "network": "The steps were listed by rule: the loss of each ligand, the scissions of small fragments, chosen transfers of H and of ligands, and the ways to volatile products. A step outside that list may be faster. A metal complex or silane that any of our cycles doses is taken only in the pose in which it lands, even where a step makes it on the face. Some have a form that is lower by 0.2 to about 2 eV, so such a step can be far too slow. No step here joins C* to C2*, which can matter. ", "rates": "Harmonic transition-state theory, on the adsorbates' own modes less a saddle's lowest, with those under 50 cm⁻¹ raised to that, and ideal gases with their full entropy. There's no tunnelling, and equivalent paths count once. Diffusion and a molecule's landing in its adsorbed state are assumed to have no barrier. An atom joins or leaves a solid, with no barrier, as a bare adatom. On a flat face a lone one usually lies well above the solid, so the last ligand may leave more easily at a real step or island. A metal atom can also do so with one of the face's O, as at a kink, and in a further run with one halogen. Either can give etching, which may or may not be real. Where DFT's layers of a compound film's own elements, or of Al or Zn, gather into islands, atoms also pass straight between those and the solids, which can speed etching as well as growth, though a step's values are a lone adatom's. Other atoms first have to leave theirs.", "simulation": "Our own mean-field rate equations, with 15 sites a nm² and nothing fitted to measurements, ran from the clean face for up to 100 cycles. Residues can go on building up for thousands, so even a growth that isn't marked as still changing may later fall, or stop. By-products never return, one with a metal, Si or B but no C or H leaves no faster than its vapour pressure in that functional allows (where it isn't also a reactant, and the calculated solids and 100 Pa of O2 can make it up; RPBE's is often many powers of ten above the others', and can give false etching), and the face keeps its structure. In a cycle, residues stay on top and block the face, and a solid that their chemical potentials favour is only noted. The precursor was also run by itself, on the steps that all its cycles on this face share, and once more with its metal's carbides, nitrides, oxides and phosphides free to grow and one atomic layer of the film within reach. Any carbon of its own can also become graphite, with no barrier, in a third such run, and in no other. In those three its own O, and its N except on a nitride, are crowded as its other fragments are. No other solid has a surface of its own, so the model can miss the growth of an oxide that ends a real window. The cycles ended sooner only where they repeated exactly, or were very slow to integrate. Any others are marked as still changing if their deposit varied by over 5% plus 0.005 atoms a nm² in the last 30, unless they swing. A swing's mean can depend on the time steps. The metal and each calculated compound of the film's two elements can grow, with no barrier to nucleation or to mixing, though a bare metal atom reaches a compound only through its pure solid, and one atomic layer of the earlier film can react in each cycle, or in the whole of a reactant's run by itself. Many windows rest on that depth. Si or B that nothing takes up stays adsorbed, so its dose limits itself by assumption. Bare foreign adatoms that are under 1e-20 a site name no solid, unless the face also holds islands of them, or bare carbon chains. A gas whose solids weren't calculated is assumed to have another halide's vapour pressure: RuCl3 takes RuI3's. In rev-vdW-DF2 at 300 °C, 37 pairs of one metal's like chlorides, bromides and iodides, of which at least one was under 100 Pa, differed by a mean 0.8 powers of ten (6% of the free energy of vaporisation), and Mo's and Rh's fluorides by up to 4.", "crowding": "A fragment's binding weakens as in DFT's layers of it, or of one with the same two or more atoms other than H, and steeply beyond the densest, which a small cell can make too sharp for a large ligand. Any other, and NH3, is raised by the layer's spreading pressure times its van der Waals footprint, and if it's volatile by at most its binding. Any attraction in DFT's layers is left out, unless single atoms gather into islands. A gas with a calculated vapour pressure counts as volatile above 1e-4 Pa, a sharp switch that can itself start or stop the growth. Only this cycle's own layers lend their curves, so another cycle on this face may crowd the same fragment differently. A molecule that may lie on top of the layer takes almost no room, so one that evaporates slowly can pile up past a layer. A metal complex's saddle is raised as its reactants are, and any other by the mean of its two sides. There are no hydrogen bonds between unlike species, so NH3 and H2O are hindered too much. In 5678 of our rev-vdW-DF2 calculations of a fragment or a saddle in a layer of another, made after this rule was chosen, the mean rise was 0.52 eV, and 0.80 eV by this rule, whose mean error was 0.50 eV (77% of the rises' mean size). 40% of those layers were of O, CO, Cl or F, and 75% on pure metals. A full layer can jam, since a step's products need their whole size in it, which can give a false lack of growth. Growth can be very sensitive to those sizes: making one residue 7% smaller cut one cycle's a hundredfold, and giving fragments that differ only in H their own sizes, in place of one, moved some onsets by over 200 K, in several functionals alike. The model also assumes that H crowds only H, that bare metal atoms crowd only each other, that a co-reactant's own O, N, halogen, Si, B, Al or Zn species crowd only each other (but for O beside a halide or oxide precursor), and that all the rest crowd each other. In DFT's layers those groups do crowd each other. The assumption stands in for a real layer's defects and for reactions on top of it, so the groups' amounts can add up to more than a real face holds. One further run has a single group."}, "checks_against_measurements": ["This model missed our pass mark against published processes (70% of each outcome right, and temperatures within 50 K, better than guessing their median and 75% in order). So did an earlier version, whose cases guided its changes. It ran at its own doses, on flat faces, and is fitted to no case, but wasn't built blind to any. Growth counted, self-limited or not, at any temperature that the paper tried, unless one foreign solid stayed favoured. The figures are rev-vdW-DF2's. Its new cases are too few for a pass. Of 6 processes that grew the metal, it grew it in 3, but all of those are just old cases with one more dose. In 6 that grew an oxide or a nitride, it grew no metal, but nothing else either. For 7 precursors, its temperatures of decomposition were a mean 219 K from the published ones (42% of the absolute temperature; +162 K with its sign), or 120 K (23%; +40 K) if their carbon can become graphite, against 85 K for guessing their median. Many of the published ones are only upper bounds, and one is disputed. On the old cases, which are no test of the changes, it grew the metal in 19 of the 24 that did (RPBE in 4, and rev-vdW-DF2 in 2 if every adsorbate crowds every other), and wrongly in 3 of the 11 that didn't. It was off by 78 K (16%; +58 K) in 18 lowest reported temperatures of growth, against 47 K for guessing, and by 267 K (50%; +255 K) in 8 of decomposition, or 126 K (24%; +37 K) with graphite, against 86 K. Temperatures outside 50 to 650 °C count as those ends, and without graphite 9 of the 15 precursors didn't decompose below 650 °C. Most of the processes that grew the metal burn the ligands of Ru, Rh or Ir, and none confirms the model's growth from a chloride, or of a silicide or an aluminide.", "Against the tabulated enthalpies of 26 whole reactions of 12 precursors (halides, carbonyls and RuO₄), for each molecule of precursor, the mean absolute error was 1.57 eV (47% of the mean size) in rev-vdW-DF2, 1.59 (47%) in r²SCAN+rVV10, 1.94 (57%) in optB88-vdW and 1.76 (52%) in RPBE. Every one was too far uphill in every method, so the methods' spread doesn't show this error. VASP repeated three of them in all but RPBE, and was a further 0.05 to 0.36 eV uphill (2% to 13% of the error). In rev-vdW-DF2, 93 differences between them of over 0.3 eV (5.1 on average) were 15% off, and 95% had the right sign. So rev-vdW-DF2 missed our pass mark (0.5 eV and 15%). For 3 that burn two precursors' ligands, the mean absolute error was 5.53 eV (8.9% of the mean size) in rev-vdW-DF2, 4.46 (7.1%) in r²SCAN+rVV10, 5.67 (9.1%) in optB88-vdW and 4.88 (7.8%) in RPBE. So rev-vdW-DF2 missed our pass mark (the same).", "Against 15 barriers of small molecules on Ru, Rh, Ir and NiAl, derived from measurements (three are those of functionals that match molecular beams, one of them RPBE), the mean absolute error was 0.41 eV (46% of the mean size) in rev-vdW-DF2, 0.50 (55%) in r²SCAN+rVV10, 0.35 (39%) in optB88-vdW and 0.16 (18%) in RPBE. On average rev-vdW-DF2 put the 7 from the gas 0.56 eV (77%) too low, the 5 splittings on the surface 0.29 eV (31%) too low and the 3 recombinations 0.28 eV (22%) too high. In rev-vdW-DF2, 29 differences between them of over 0.2 eV (0.87 on average) were 58% off, and 86% had the right sign. So rev-vdW-DF2 missed our pass mark (0.2 eV and 25%, with differences under 50% off and 85% right in sign). RPBE met it. Trends between faces are barely tested. No measured case had a halogen, a precursor or a large ligand, or was on Mo or a silicide.", "Against 9 binding energies of H, O and small molecules on Ru, Rh and Ir, derived from measurements, the mean absolute error was 0.33 eV (29% of the mean size) in rev-vdW-DF2, 0.49 (43%) in r²SCAN+rVV10, 0.33 (29%) in optB88-vdW and 0.29 (25%) in RPBE. In rev-vdW-DF2, all of them were too strong. RPBE's error is mostly that of NH₃ and two alkanes, which it binds too weakly or not at all. In rev-vdW-DF2, 7 differences between them of over 0.2 eV (0.61 on average) were 25% off, and 100% had the right sign. So rev-vdW-DF2 missed our pass mark (0.2 eV and 25%, with differences under 50% off and 85% right in sign). Trends between faces are barely tested. No measured case had a halogen, a precursor or a large ligand, or was on Mo or a compound."], "this_network": {"fragments": 59, "steps": {"with a saddle": 81, "with no saddle on their lowest proposed path": 2, "with an estimated top": 2, "dropped, since a fragment of theirs falls apart by itself": 1}, "layers": 16}, "how_steps_are_given": "Each functional's list is the reaction energy and the barrier (electronic, in eV), and log10 of the rate constant per second at 200, 300 and 400 °C. All are for the bare face, and count from reactants that lie apart, so crowding changes them. A rate is the constant times each reactant's coverage, and a landing's is for one site at its dose's pressure. The bonds and the prefactor are rev-vdW-DF2's, and the prefactor goes with the electronic barrier at 300 °C. The lists of fastest steps rank only scissions, chosen transfers and desorption, and not additions or most other reverse steps, which may be faster.", "cycle": {"simulation": "rev-vdW-DF2's at 100 °C", "outcome": "unlimited growth, off the film's composition, with solid C favoured", "its last cycle's balance for each Ru atom, to two figures, without traces but with side reactions, which an endless supply of gas can make huge": "Ru(CO)5(g) → Ru(s) + 5 CO(g)", "route": "One closed route along that cycle's net flows, for one unit of Ru. Others run beside it, so its net reaction needn't be the balance. On balance this route takes up no SiH3Cl.", "net": {"reaction": "Ru(CO)5(g) → Ru(s) + 5 CO(g)", "electronic energy, and free energy at 200, 300 and 400 °C with each gas at 1 bar, in eV": {"rev-vdW-DF2": [3.42, 0.5, -0.06, -0.6], "r²SCAN+rVV10": [3.63, 0.71, 0.15, -0.39], "optB88-vdW": [3.33, 0.4, -0.15, -0.7], "RPBE": [3.18, 0.25, -0.3, -0.85]}, "agreement": "The functionals disagree on the sign at 300 °C, where they differ by up to 0.45 eV, or 273% of its mean size.", "by_other_methods": {"about": "Enthalpy at 298 K, partly from measurement. The gases and the solid's free atoms are in each method, in Gaussians, with rev-vdW-DF2's vibrations. The atoms condense by their elements' measured enthalpies of sublimation (CRC Handbook, 2000), and a compound forms from its elements in rev-vdW-DF2. It has no spin–orbit coupling, whose lowering of a heavy atom would put deposition further downhill. No rate or simulation uses it. Against the tabulated enthalpies of 12 reductions of gaseous halides and oxides by H₂, the mean absolute error was 0.46 eV (20% of the mean size) in ωB97M-V, 0.55 (23%) in ωB97M(2) and 0.35 (15%) in CCSD(T). So ωB97M-V missed our pass mark (0.5 eV and 15%). On the 26 reactions by which the slabs' methods were checked, the mean absolute error was 0.72 eV (21% of the mean size) in ωB97M-V, 0.85 (25%) in ωB97M(2) and 0.32 (9.4%) in CCSD(T). On the 3 that burn ligands, the mean absolute error was 1.68 eV (2.7% of the mean size) in ωB97M-V, 1.68 (2.7%) in ωB97M(2) and 0.32 (2.1%) in CCSD(T) (on the 1 that gave a value). No scored case had Rh or Ir.", "enthalpy_at_25_°C_eV": {"CCSD(T)": 1.84, "ωB97M-V": 1.41, "ωB97M(2)": 2.31}}}, "doses": [{"dose": "Ru(CO)5", "sum": "Ru(CO)5(g) → Ru(s) + 5 CO(g)", "steps": [{"step": "Ru(CO)5(g) → Ru(CO)5*", "rev-vdW-DF2": [-2.03, 0.0, 3.7, 3.7, 3.6], "r²SCAN+rVV10": [-2.21, 0.0, 3.7, 3.7, 3.6], "optB88-vdW": [-2.01, 0.0, 3.7, 3.7, 3.6], "RPBE": [-0.44, 0.0, 2.6, 2.0, 1.6]}, {"step": "Ru(CO)5* → Ru(CO)3* + 2 CO*, with no saddle by assumption", "note": "Many starts of Ru(CO)5* fell apart as they relaxed on the learned potential PET-MAD, so the simulation lets it split and rejoin with no saddle, beside any path that has one. DFT didn't test that.", "reaction_energy_eV": {"rev-vdW-DF2": -2.04, "r²SCAN+rVV10": -2.18, "optB88-vdW": -1.95, "RPBE": -2.06}}, {"step": "Ru(CO)3* → Ru(CO)2* + CO*", "rev-vdW-DF2": [-0.2, 0.63, 5.8, 7.0, 7.9], "r²SCAN+rVV10": [-0.27, 0.64, 5.7, 6.9, 7.8], "optB88-vdW": [-0.19, 0.58, 6.4, 7.5, 8.3], "RPBE": [-0.26, 0.46, 7.6, 8.5, 9.2], "bonds_at_the_saddle": "Ru–C 2.52 Å", "log10_prefactor": 12.6}, {"step": "Ru(CO)2* → Ru(CO)* + CO*", "rev-vdW-DF2": [0.44, 0.69, 5.6, 6.9, 7.8], "r²SCAN+rVV10": [0.44, 0.71, 5.4, 6.7, 7.6], "optB88-vdW": [0.41, 0.7, 5.5, 6.8, 7.7], "RPBE": [0.29, 0.77, 4.8, 6.2, 7.2], "bonds_at_the_saddle": "Ru–C 2.29 Å", "log10_prefactor": 13.0}, {"step": "Ru(CO)* → Ru* + CO*", "rev-vdW-DF2": [0.25, 0.47, 7.4, 8.2, 8.8], "r²SCAN+rVV10": [0.13, 0.52, 6.9, 7.8, 8.5], "optB88-vdW": [0.26, 0.52, 6.9, 7.8, 8.5], "RPBE": [0.28, 0.7, 5.0, 6.3, 7.1], "bonds_at_the_saddle": "Ru–C 2.37 Å", "log10_prefactor": 12.4}, {"step": "CO* → CO(g)", "times": "5", "rev-vdW-DF2": [1.77, 1.77, -2.3, 0.8, 3.0], "r²SCAN+rVV10": [1.87, 1.87, -3.4, -0.1, 2.2], "optB88-vdW": [1.72, 1.72, -1.7, 1.3, 3.4], "RPBE": [1.4, 1.4, 1.7, 4.1, 5.7], "log10_prefactor": 16.4}, {"step": "Ru* → Ru(s)", "reaction_energy_eV": {"rev-vdW-DF2": -1.86, "r²SCAN+rVV10": -1.65, "optB88-vdW": -1.77, "RPBE": -1.63}}]}]}, "competing_reactions": {"fastest_steps_of_each_reactant_and_ligand": {"Ru(CO)5*": [{"step": "Ru(CO)5* → Ru(CO)3* + 2 CO*, with no saddle by assumption", "values": "as above"}, {"step": "Ru(CO)5* → Ru(CO)4* + CO*", "note": "In DFT further bonds parted beyond its top.", "rev-vdW-DF2": [-1.64, 0.22, 10.0, 10.4, 10.7], "r²SCAN+rVV10": [-1.78, 0.21, 10.1, 10.5, 10.8], "optB88-vdW": [-1.57, 0.24, 9.8, 10.3, 10.6], "RPBE": [-1.65, 0.26, 9.6, 10.1, 10.4], "bonds_at_the_saddle": "Ru–C 2.48 Å", "log10_prefactor": 12.3}, {"step": "Ru(CO)5* → Ru(CO)5(g)", "rev-vdW-DF2": [2.03, 2.03, -2.9, 0.8, 3.3], "r²SCAN+rVV10": [2.21, 2.21, -4.7, -0.8, 2.0], "optB88-vdW": [2.01, 2.01, -2.7, 0.9, 3.4], "RPBE": [0.44, 0.44, 13.0, 13.1, 13.1], "log10_prefactor": 18.6}], "SiH3Cl*": [{"step": "SiH3Cl* → SiH2Cl* + H*, with no saddle by assumption", "note": "Many starts of SiH3Cl* fell apart as they relaxed on the learned potential PET-MAD, so the simulation lets it split and rejoin with no saddle, beside any path that has one. DFT didn't test that.", "reaction_energy_eV": {"rev-vdW-DF2": -0.01, "r²SCAN+rVV10": 0.03, "optB88-vdW": -0.04, "RPBE": 0.01}}, {"step": "SiH3Cl* → SiH2Cl* + H*", "rev-vdW-DF2": [-0.01, 0.33, 10.4, 10.9, 11.3], "r²SCAN+rVV10": [0.03, 0.42, 9.4, 10.1, 10.7], "optB88-vdW": [-0.04, 0.33, 10.4, 10.9, 11.3], "RPBE": [0.01, 0.38, 9.9, 10.5, 11.0], "bonds_at_the_saddle": "Si–H 3.26 Å", "log10_prefactor": 13.9}, {"step": "SiH3Cl* → SiH3* + Cl*", "rev-vdW-DF2": [0.34, 0.8, 4.7, 6.1, 7.1], "r²SCAN+rVV10": [0.43, 0.87, 3.9, 5.5, 6.6], "optB88-vdW": [0.29, 0.83, 4.3, 5.8, 6.9], "RPBE": [0.48, 1.01, 2.4, 4.2, 5.5], "bonds_at_the_saddle": "Si–Cl 2.86 Å", "log10_prefactor": 13.1}, {"step": "SiH3Cl* → SiH3Cl(g)", "rev-vdW-DF2": [1.68, 1.68, -1.1, 1.9, 4.0], "r²SCAN+rVV10": [1.9, 1.9, -3.4, 0.0, 2.4], "optB88-vdW": [1.5, 1.5, 0.9, 3.6, 5.4], "RPBE": [0.93, 0.93, 6.9, 8.5, 9.7], "log10_prefactor": 16.7}], "CO*": [{"step": "CO* → CO(g)", "values": "as above"}, {"step": "CO* → C* + O*", "rev-vdW-DF2": [0.97, 2.82, -17.4, -12.3, -8.6], "r²SCAN+rVV10": [0.8, 2.87, -17.9, -12.6, -9.0], "optB88-vdW": [0.95, 2.78, -16.9, -11.9, -8.3], "RPBE": [1.68, 3.33, -22.9, -16.8, -12.5], "bonds_at_the_saddle": "C–O 1.84 Å", "log10_prefactor": 12.5}]}, "the_precursor_alone": {"about": "One dose and purge of the precursor on the clean face at 400 °C, in rev-vdW-DF2's simulation.", "gases_given_off_less_taken_up_per_nm2": {"CO(g)": 650000, "Ru(CO)5(g)": -130000}, "left_on_each_nm2": {}, "one_of_its_routes": "Ru(CO)5(g) → Ru(s) + 5 CO(g)", "steps": [{"step": "Ru(CO)5(g) → Ru(CO)5*", "values": "as above"}, {"step": "Ru(CO)5* → Ru(CO)3* + 2 CO*, with no saddle by assumption", "values": "as above"}, {"step": "Ru(CO)3* → Ru(CO)2* + CO*", "values": "as above"}, {"step": "Ru(CO)2* → Ru(CO)* + CO*", "values": "as above"}, {"step": "Ru(CO)* → Ru* + CO*", "values": "as above"}, {"step": "CO* → CO(g)", "times": "5", "values": "as above"}, {"step": "Ru* → Ru(s)", "values": "as above"}]}, "by_thermodynamics": {"about": "Each reactant's most favourable overall reaction by itself or with the film, whatever its rate, among the calculated solids and this network's gases, by rev-vdW-DF2's free energy at 300 °C.", "Ru(CO)5": {"reaction": "5/2 RuSi(s) + Ru(CO)5(g) → 5/2 SiO2(s) + 7/2 Ru(s) + 5 C(s)", "electronic energy, and free energy at 200, 300 and 400 °C with each gas at 1 bar, in eV": {"rev-vdW-DF2": [-12.07, -10.03, -9.64, -9.24], "r²SCAN+rVV10": [-13.09, -11.05, -10.66, -10.26], "optB88-vdW": [-12.93, -10.88, -10.49, -10.1], "RPBE": [-8.75, -6.7, -6.31, -5.91]}, "agreement": "The functionals agree on the sign at 300 °C, where they differ by up to 4.35 eV, or 47% of its mean size."}, "SiH3Cl": {"reaction": "3/2 RuSi(s) + SiH3Cl(g) → 3/4 Ru2Si3(s) + 1/4 SiCl4(g) + 3/2 H2(g)", "electronic energy, and free energy at 200, 300 and 400 °C with each gas at 1 bar, in eV": {"rev-vdW-DF2": [-0.65, -0.96, -1.01, -1.07], "r²SCAN+rVV10": [-0.55, -0.85, -0.91, -0.97], "optB88-vdW": [-0.64, -0.95, -1.0, -1.06], "RPBE": [-0.43, -0.73, -0.79, -0.85]}, "agreement": "The functionals agree on the sign at 300 °C, where they differ by up to 0.22 eV, or 24% of its mean size."}}, "decomposition_in_the_gas": {"method": "Single points in Gaussian bases in our DFT code, on PBE0-D3(BJ) structures, for the single steps that a search with the learned potential OrbMol-v2 found likeliest. Saddles have transition-state theory's rates, and bonds that break without one a ceiling, from rejoining at every collision. The rates are for 10 Pa of the vapour in 100 Pa of N2, and are forward ones alone, so less is lost where the products rejoin. Surfaces, chains and routes of several steps aren't counted, and can be far faster. Against 5 measured rates of silanes' and aluminium alkyls' eliminations at high pressure, the rates were off by a mean factor of 18.1 in ωB97M-V, 19.8 in PBE0-D3(BJ) and 86.0 in r²SCAN-D4. As free-energy barriers, in ωB97M-V, 8 differences between them of over 0.2 eV (0.68 on average) were 29% off, and 100% had the right sign. So ωB97M-V missed our pass mark (tenfold, with differences under 50% off and 85% right in sign). No transition metal's rate was checked, nor the slowing at low pressure. These rates aren't in the simulation.", "Ru(CO)5": {"fastest_at_400_°C": "Ru(CO)5 → Ru(CO)4 + CO", "log10 of a ceiling on the calculated channels' forward rate per second at 200, 300 and 400 °C": {"ωB97M-V": [3.6, 5.0, 5.8], "PBE0-D3(BJ)": [2.6, 4.4, 5.4], "r²SCAN-D4": [2.2, 4.2, 5.2], "ωB97M(2)": [2.8, 4.5, 5.4], "CCSD(T)": [3.7, 5.1, 5.8]}}, "SiH3Cl": {"fastest_at_400_°C": "SiH3Cl → SiHCl + H2", "log10 of the calculated channels' forward rate per second at 200, 300 and 400 °C": {"ωB97M-V": [-16.1, -11.2, -7.7], "PBE0-D3(BJ)": [-14.9, -10.2, -6.9], "r²SCAN-D4": [-14.4, -9.8, -6.6], "ωB97M(2)": [-17.2, -12.1, -8.5], "CCSD(T)": [-16.5, -11.5, -8.0]}}}}, "simulated_growth": {"about": "Simulated every 25 °C. Growth is the metal's atoms a nm² in the last cycle, and counts from 0.15. It's unlimited, as in chemical vapour deposition, if it's over 30 or if a dose of the precursor by itself still deposits over a quarter as much after 200 to 1,900 s of it, on the shared steps, which lack any traps or routes that this cycle's add. That deposit may then still be changing, by tenfold or more. What one reactant deposits otherwise is named at about that share, and etching is a net loss of the metal. Such rates assume an endless supply of gas. Self-limited growth needn't be saturated, since the cycle may clear the residues that stop a reactant by itself. A window is where growth is self-limited, the metal's share of the deposit is within 9 at.% of the film's, the precursor doesn't go on depositing with its residues, and no foreign solid is named. One is named only if it's favoured at the end of every dose (in unlimited growth, of the precursor's), among the elements and the incomplete set of compounds, nearly all binary, that were calculated. The face also has to hold over one atom a nm² of each of its foreign elements, even if only in whole ligands, so a solid may be favoured within a window too. Of several, the one that gains most for each of its atoms is named, though another may be more stable. All four functionals put every checked deposition from a halide, a carbonyl or RuO4 too far uphill, by about half of its enthalpy's mean size, so a lack of growth, or etching, may be false even where they agree.", "doubt": "Any metal from the precursor by itself grows at this compound face's rates, though it would soon cover the face, so such growth may be false. The precursor's carbon has no sink in the model's main runs, so any that stays shuts the face, and limits the growth by assumption. A lack of deposition by the precursor alone, or a window's upper end, is therefore no sign that it's stable. In the other limit, if its carbon can also become graphite with no barrier, which may be too easy, the precursor alone first goes on depositing at 100 °C in rev-vdW-DF2. Only bare C atoms and chains become graphite, so any other fragments can jam the face, and delay that by over 100 K. Near or below the simulated amounts of SiCl*, DFT's layers rebuild the face or react, so their saturation is unsure, and a real face may go on reacting.", "rev-vdW-DF2": {"outcomes": {"50 to 75 °C": "no growth of RuSi", "100 to 275 °C": "unlimited growth, off the film's composition, with solid C favoured", "300 °C": "unlimited growth, off the film's composition", "325 to 550 °C": "unlimited growth, off the film's composition, with solid C favoured", "575 to 650 °C": "unlimited growth, off the film's composition"}, "°C": [100, 150, 200, 250, 300, 350, 400], "Ru in a cycle": [1.3, 19, 260, 2800, 22000, 110000, 130000], "Si in a cycle": [0, 0, 0, 0, 8.2, 44, 200000], "Ru from the precursor alone, with no sink for its carbon": [0.74, 19, 260, 2800, 22000, 110000, 130000], "Ru from the precursor alone, if its residues can form solids, and its carbon graphite, with no barrier": [0.74, 19, 260, 2800, 22000, 110000, 130000], "C left in broken ligands by its first dose": [0, 0, 0, 0, 0, 0, 0], "at_75_°C_where_the_cycles_give_no_growth": {"left_on_each_nm2": {"SiCl*": 10, "Ru(CO)2*": 2.3, "Ru(CO)3*": 0.95, "CO*": 0.15}, "most_limiting_step": "CO* → CO(g), in the dose and purge of Ru(CO)5. Its barrier on the bare face is 1.77 eV. Made ten times faster both ways, it raises the growth a few cycles later from 0.1 to 0.42, the most of 5 tried that pile up no residue. Over the last 20 of 200 more cycles the mean growth is 0.42 with that haste, and 0.1 without."}}, "r²SCAN+rVV10": {"outcomes": {"50 to 75 °C": "no growth of RuSi", "100 °C": "unlimited growth, off the film's composition", "125 to 300 °C": "unlimited growth, off the film's composition, with solid C favoured", "325 °C": "unlimited growth, off the film's composition, with solid SiC favoured", "350 to 600 °C": "unlimited growth, off the film's composition, with solid C favoured", "625 to 650 °C": "unlimited growth, off the film's composition"}, "°C": [100, 150, 200, 250, 300, 350, 400], "Ru in a cycle": [0.26, 6.4, 78, 860, 7100, 43000, 130000], "Si in a cycle": [0, 0, 0, 0, 0, 0, 8.8], "Ru from the precursor alone, with no sink for its carbon": [0.13, 5.1, 78, 860, 7100, 43000, 130000], "Ru from the precursor alone, if its residues can form solids, and its carbon graphite, with no barrier": [0.13, 5.1, 78, 860, 7100, 43000, 130000], "C left in broken ligands by its first dose": [0, 0, 0, 0, 0, 0, 0], "at_75_°C_where_the_cycles_give_no_growth": {"left_on_each_nm2": {"SiCl*": 10, "Ru(CO)2*": 3.3, "Ru(CO)3*": 0.19}, "most_limiting_step": "CO* → CO(g), in the dose and purge of Ru(CO)5. Its barrier on the bare face is 1.87 eV. Made ten times faster both ways, it raises the growth a few cycles later from 0.02 to 0.056, the most of 7 tried that pile up no residue. Over the last 20 of 200 more cycles the mean growth is 0.056 with that haste, and 0.02 without."}}, "optB88-vdW": {"outcomes": {"50 °C": "no growth of RuSi", "75 °C": "unlimited growth, off the film's composition", "100 to 250 °C": "unlimited growth, off the film's composition, with solid C favoured", "275 to 300 °C": "unlimited growth, off the film's composition", "325 to 525 °C": "unlimited growth, off the film's composition, with solid C favoured", "550 to 650 °C": "unlimited growth, off the film's composition"}, "°C": [100, 150, 200, 250, 300, 350, 400], "Ru in a cycle": [1.5, 28, 390, 4200, 31000, 130000, 130000], "Si in a cycle": [0, 0, 0, 0.061, 18, 200000, 200000], "Ru from the precursor alone, with no sink for its carbon": [1.0, 28, 390, 4200, 31000, 130000, 130000], "Ru from the precursor alone, if its residues can form solids, and its carbon graphite, with no barrier": [1.0, 28, 390, 4200, 31000, 130000, 130000], "C left in broken ligands by its first dose": [0, 0, 0, 0, 0, 0, 0], "at_50_°C_where_the_cycles_give_no_growth": {"left_on_each_nm2": {"SiCl*": 9.7, "Ru(CO)2*": 2.9, "Ru(CO)3*": 0.51}, "most_limiting_step": "CO* → CO(g), in the dose and purge of Ru(CO)5. Its barrier on the bare face is 1.72 eV. Made ten times faster both ways, it raises the growth a few cycles later from 0.014 to 0.038, the most of 7 tried that pile up no residue. Over the last 20 of 200 more cycles the mean growth is 0.038 with that haste, and 0.014 without."}}, "RPBE": {"outcomes": {"50 °C": "no growth of RuSi", "75 to 650 °C": "unlimited growth, off the film's composition"}, "°C": [100, 150, 200, 250, 300, 350, 400], "Ru in a cycle": [3.8, 29, 170, 610, 1300, 840, 560], "Si in a cycle": [0, 4.3, 12, 910, 1900, 1300, 830], "Ru from the precursor alone, with no sink for its carbon": [2.3, 29, 170, 610, 1300, 840, 560], "Ru from the precursor alone, if its residues can form solids, and its carbon graphite, with no barrier": [2.3, 29, 170, 610, 1300, 840, 560], "C left in broken ligands by its first dose": [0, 0, 0, 0, 0, 0, 0], "at_50_°C_where_the_cycles_give_no_growth": {"left_on_each_nm2": {"SiCl*": 7.2, "Ru(CO)2*": 3.5, "CO*": 0.069}, "most_limiting_step": "Ru(CO)* → Ru* + CO*, in the dose and purge of SiH3Cl. Its barrier on the bare face is 0.70 eV. Made ten times faster both ways, it raises the growth a few cycles later from 0.086 to 0.2, the most of 6 tried that pile up no residue. Over the last 20 of 200 more cycles the mean growth is 0.2 with that haste, and 0.086 without. It makes a bare adatom, which real growth may not need."}}, "rev-vdW-DF2, if every adsorbate crowds every other": {"50 °C": "no growth of RuSi", "75 °C": "self-limited growth, off the film's composition", "100 °C": "unlimited growth", "125 °C": "unlimited growth, off the film's composition, with solid SiO2 favoured", "150 to 175 °C": "unlimited growth, off the film's composition", "200 to 650 °C": "no growth of RuSi"}, "rev-vdW-DF2, if a metal atom can join or leave the film with one halogen, as at a kink": {"50 to 75 °C": "no growth of RuSi", "100 to 275 °C": "unlimited growth, off the film's composition, with solid C favoured", "300 °C": "unlimited growth, off the film's composition", "325 to 550 °C": "unlimited growth, off the film's composition, with solid C favoured", "575 to 650 °C": "unlimited growth, off the film's composition"}}, "one_simulated_cycle": {"about": "Cycle 100 of rev-vdW-DF2's simulation at 100 °C, on each nm². Only the largest amounts are given.", "doses": [{"dose": "Ru(CO)5", "gases_given_off_less_taken_up": {"CO(g)": 6.3, "Ru(CO)5(g)": -1.3}, "left_after_its_purge": {"SiCl*": 10, "Ru(CO)2*": 2.3, "CO*": 0.85, "Ru(CO)3*": 0.6}, "change_in_solids": {"Ru(s)": 0.73}}, {"dose": "SiH3Cl", "gases_given_off_less_taken_up": {"CO(g)": 0.025}, "left_after_its_purge": {"SiCl*": 10, "CO*": 1.7, "Ru(CO)2*": 1.6, "Ru(CO)3*": 0.81}, "change_in_solids": {"Ru(s)": 0.55}}]}, "simulated_window_up_to_400_°C": {"rev-vdW-DF2": "none", "r²SCAN+rVV10": "none", "optB88-vdW": "none", "RPBE": "none", "agreement": "No functional has one.", "rev-vdW-DF2, if every adsorbate crowds every other": "none", "rev-vdW-DF2, if a metal atom can join or leave the film with one halogen, as at a kink": "none"}}